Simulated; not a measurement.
{"formula": "TaNb5Ru2", "space_group": "I4/mmm", "property": "electric field gradients and quadrupole couplings", "method": {"name": "r²SCAN", "program": "dft", "known_error": "In our tests on 74 crystals, 83 quadrupole couplings of various elements lay typically 10% from the measured ones, and within 25% four times in five, though small ones can be far off."}, "notes": ["The gradients are for atoms at rest. Vzz is the tensor's principal value of largest size. A coupling is the size of eQVzz/h, for the isotope's tabulated quadrupole moment Q (Stone, IAEA, INDC(NDS)-0833, 2021). A site's number counts its element's sites in the structure's order.", "Spin–orbit coupling is left out, which can move the gradients at and beside Ta. In our tests it moved some heavy elements' by next to nothing, and Bi's in Bi₂Se₃ by over half."], "caution": "Some of these results are doubtful; see the notes after them.", "values": {"sites": {"Ta": {"Vzz_1e21_V_per_m2": -14.7, "asymmetry": 0.0, "isotope": "181Ta", "quadrupole_coupling_size_MHz": 1128, "highest_NQR_line_MHz": 242}, "Nb1": {"Vzz_1e21_V_per_m2": -5.52, "asymmetry": 0.0, "Vzz_axis": "along c", "isotope": "93Nb", "quadrupole_coupling_size_MHz": 42.7, "highest_NQR_line_MHz": 7.11}, "Nb2": {"Vzz_1e21_V_per_m2": 2.01, "asymmetry": 0.27, "Vzz_axis": "at 21° to its shortest bond (to Nb)", "isotope": "93Nb", "quadrupole_coupling_size_MHz": 15.6, "highest_NQR_line_MHz": 2.58}, "Ru": {"Vzz_1e21_V_per_m2": 8.29, "asymmetry": 0.12, "isotope": "101Ru", "quadrupole_coupling_size_MHz": 92.2, "highest_NQR_line_MHz": 27.6}}}, "structure": {"cell": {"a": 6.447, "c": 6.436}, "sites": [["Ta", "2a", 0, 0, 0], ["Nb", "2b", 0, 0, 0.5], ["Nb", "8f", 0.25, 0.25, 0.25], ["Ru", "4c", 0, 0.5, 0]], "relaxed_in": "r²SCAN", "starting_structure": "a calculated one from the Alexandria database"}, "ground_state": {"method": "r²SCAN", "program": "dft", "energy_above_hull_meV_per_atom": 28, "magnetic_order": "none"}, "notes_on_the_results": {"notes": ["By Löwdin's projections, Nb1's d orbitals hold 4.45 electrons, and dxy + dx²−y² − (dxz + dyz)/2 − dz² is +0.02, with z along the axis of Vzz; Nb2's d orbitals hold 4.24 electrons, and dxy + dx²−y² − (dxz + dyz)/2 − dz² is −0.21, with z along the axis of Vzz. These counts move charge from anions to cations, so they compare only between sites with like neighbours, and to about 0.03 electron. A positive imbalance makes Vzz more positive, but uneven p orbitals, which aren't counted, often outweigh it.", "At Ta and Ru, a coarser mesh of k-points may change the gradient by up to a quarter, or by 0.04 × 10²¹ V/m² where it is small."]}, "run_times": {"this_property": ["r²SCAN single point with electric field gradients (8 atoms, 2,916 k-points): 12 s on 16 vCPUs (AMD EPYC).", "r²SCAN single point with electric field gradients (8 atoms, 1,372 k-points): 22 s on 4 vCPUs (AMD EPYC).", "r²SCAN single point (8 atoms, 9×9×9 k-mesh): 16 s on 4 vCPUs (AMD EPYC).", "Together these used 5.7 vCPU-minutes."]}}